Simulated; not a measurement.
{"formula": "GeS2", "space_group": "I4_1/acd", "property": "refractive index and optical absorption", "method": {"name": "r²SCAN+rVV10 by independent particles, moved to HSE06's gap, without excitons, local fields, phonons or spin–orbit coupling", "program": "dft", "known_error": "In our tests on 54 crystals with direct gaps over 1.2 eV, it missed the refractive index measured below the gap by 3% on average, while Abbe numbers were about a quarter too high, and absorption near the edge was often only half the measured."}, "notes": ["The onsets share the error of HSE06's gap. In our tests on 150 semiconductors to which it gave 1 to 4 eV, HSE06 missed the measured gap by 0.3 eV on average, and was up to about 1 eV too narrow in ionic ones.", "Coordinates of k are in the reciprocal axes of the conventional cell.", "The remaining notes are on the crystal's structure and ground state.", "The gap in r²SCAN+rVV10 is typically 20 to 30% too narrow, by our tests."], "values": {"refractive_index_at_long_wavelengths": 2.32, "electronic_permittivity": 5.36, "refractive_index_at_589_nm": 2.42, "refractive_index_at_589_nm_by_polarisation": {"across c": 2.43, "along c": 2.4}, "birefringence_at_long_wavelengths": 0.028, "birefringence_at_589_nm": 0.03, "abbe_number": 17, "onset_of_direct_absorption_at_1_per_μm_eV": 3.59, "onset_above_band_gap_eV": 0.24, "onset_of_direct_absorption_at_10_per_μm_eV": 3.93, "direct_absorption_at_589_nm_per_μm": 0, "efficiency_of_an_ideal_solar_cell_0.5_μm_thick_by_direct_absorption_percent": 0.9}, "measured": ["Measured on GeS2 (amorphous): refractive index 2.2 (at 589 nm)."], "structure": {"origin_choice": 2, "cell": {"a": 11.046, "c": 18.837}, "sites": [["Ge", "32g", 0.0943, 0.1247, 0.3109], ["S", "16d", 0, 0.25, 0.0137], ["S", "16e", 0.2125, 0, 0.25], ["S", "32g", 0.0307, 0.0136, 0.8759]], "relaxed_in": "r²SCAN+rVV10", "starting_structure": "a calculated one from the Materials Project"}, "ground_state": {"method": "r²SCAN+rVV10", "program": "dft", "energy_above_hull_meV_per_atom": 0, "magnetic_order": "none"}, "notes_on_the_results": {"notes": ["Every transition is moved up by 0.81 eV, which makes the least direct gap 3.37 eV, as in HSE06. That is also its band gap, to within 0.02 eV.", "The transition across r²SCAN+rVV10's least direct gap, at a point near k = (0, 0, 0.22), is forbidden or nearly so: its Kane energy 2|p|²/m is under 0.01 eV. The first transition at that point whose mean Kane energy is 1 eV or more lies 0.51 eV higher.", "Some polarisation reaches 1 per μm at 3.52 eV, and at 3.72 eV all of them do, a spread of 0.20 eV. By axis, it is first reached at 3.72 eV across c and 3.52 eV along c.", "Up to 10 eV, the mean ε₂, smoothed, has peaks of 8.4 at 6.1 eV and 10 at 7.3 eV."]}, "run_times": {"this_property": ["HSE06 single point with band energies (48 atoms, 9 k-points, bands at 6 k-points): 82 s on 32 vCPUs (AMD EPYC).", "r²SCAN+rVV10 single point with independent-particle optics, 2 runs (48 atoms, 16 k-points): 51 s (1 k-point for the optics, 93 empty bands) and 13 min (210 empty bands) on 16 vCPUs (AMD EPYC).", "Together these used 4.3 vCPU-hours."]}}